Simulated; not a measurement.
{"formula": "Y5AsSe5", "space_group": "C2/m", "property": "optical response and colour of a metal", "method": {"name": "r²SCAN+rVV10", "program": "dft", "known_error": "In our tests on 21 metals, its reflectance near 633 nm missed the measured one by 4 percentage points in the median, but by 19 to 28 in copper, TiN and AuAl₂, and in an earlier test by 38 in VN."}, "notes": ["The spectrum is that of independent particles, without local fields or spin–orbit coupling. The free electrons' damping isn't calculated, but taken as 0.1 eV. The transitions between bands are smeared by 0.1 eV, and their lifetimes, which would smooth peaks and dips, are left out.", "A reflectance is a flat surface's at normal incidence, and the colour is that of its mirror reflection in daylight. They and ε are means over polarisations. The film is free-standing and has that mean ε, and the sunlight is AM1.5G. The sphere is far smaller than the wavelength, and a value for a range is a mean over photon energy. The dip is the lowest clear local minimum from 390 to 750 nm, and its place is only rough.", "The lowest plasmon is taken as the first energy at which ε₁ rises through zero with an ε₂ under 2, or under 5 if that zero is sharp. The strongest peak of energy loss can lie far higher."], "structure": {"cell": {"a": 12.836, "b": 5.731, "c": 8.1, "beta": 108.37}, "sites": [["Y", "2a", 0, 0, 0], ["Y", "4i", 0.3371, 0, 0.6678], ["Y", "4i", 0.3398, 0, 0.1713], ["As", "2b", 0, 0.5, 0], ["Se", "2d", 0, 0.5, 0.5], ["Se", "4i", 0.1678, 0, 0.3348], ["Se", "4i", 0.1689, 0, 0.8348]], "relaxed_in": "r²SCAN+rVV10", "starting_structure": "a calculated one from the Alexandria database"}, "values": {"unscreened_plasma_energy_of_free_electrons_eV": 3.73, "least_unscreened_plasma_energy_over_polarisations_eV": 3.22, "polarisation_of_plasmon_and_onset": "in the direction in which the crystal conducts best", "lowest_plasmon_eV": 1.58, "interband_onset_eV": null, "width_of_clear_window_above_plasmon_eV": 0.72, "reflectance_percent": {"450 nm": 20, "550 nm": 15, "633 nm": 8, "650 nm": 7}, "permittivity_at_633_nm": {"ε1": 2.9, "ε2": 0.89}, "dip_in_reflectance": {"wavelength_nm": 670, "reflectance_percent": 6}, "interband_ε2": {"0.5 eV": 1.7, "0.75 eV": 4.9, "1 eV": 8.1, "1.25 eV": 3.4, "1.5 eV": 1.7, "2 eV": 0.7, "3 eV": 2.5, "5 eV": 7.7}, "colour_CIELAB": {"L*": 45, "a*": -8, "b*": -13, "C*": 16}, "sunlight_absorbed_by_an_opaque_piece_percent": 63, "daylight_through_a_10_nm_film_percent": 85, "width_of_hyperbolic_range_eV": 0.0, "absorption_of_a_small_sphere_in_water_um2_per_um3": {"400 to 700 nm": 5.3, "700 to 1350 nm": 25}, "mean_interband_ε2_from_800_to_2500_nm": 4.3}, "ground_state": {"method": "r²SCAN+rVV10", "program": "dft", "energy_above_hull_meV_per_atom": 0, "magnetic_order": "none"}, "notes_on_the_results": {"notes": ["The free electrons' plasma energy is 3.73 eV (4.1 along b, 3.8 at 40° from c and 3.2 at 21° from a). The plasmon is given for light polarised in the direction in which the crystal conducts best. With the transitions between bands, the lowest plasmon lies at 1.58 eV, where that polarisation's ε₁ rises through zero and ε₂, with the free electrons' part, is 0.78.", "Up to 8 eV, the mean ε₂ of the transitions between bands has local peaks of 8.5 at 1.0 eV and 7.8 at 5.3 eV. For light polarised in the direction in which the crystal conducts best, the ε₂ of the transitions between bands is already over 1 at 0.3 eV, the lowest energy that is looked at, so no onset is given. But it falls under 1 higher up. Counting only energies below 5 eV, it stays there longest from 1.11 eV, and that stretch ends at 2.30 eV. It stays under 1 from the plasmon up to 2.30 eV, which is a clear window of 0.72 eV.", "At 633 nm, depending on the polarisation, the reflectance runs from 6 to 10%, a contrast of 4 points.", "Between 0.5 and 5 eV, a small sphere of it in water absorbs with its most prominent peak at 1.33 eV, where its cross-section for each volume is 59 μm² per μm³ and ε is −3.3 + 1.2i for the polarisation that absorbs most. The sphere's plasmon needs ε₁ near −3.5 and a small ε₂.", "From 6.84 eV to 7.33 eV, ε₁ is negative for one polarisation and positive for another, and that is the widest of several such stretches. But to count as hyperbolic it has to be larger in size than ε₂ in both, and no such range is 0.05 eV wide. Within that stretch it comes nearest at 7.17 eV, where ε is −0.81 + 7.5i at 27° from c and 0.76 + 7.3i at 45° from a."]}, "run_times": {"this_property": ["r²SCAN+rVV10 single point with independent-particle optics (11 atoms, 240 k-points, 180 bands, k·p interpolation between the k-points): 63 s on 16 vCPUs (AMD EPYC)."]}}